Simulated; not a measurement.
{"formula": "Co3Ni2Rh", "space_group": "Fddd", "property": "plasma frequency and Fermi velocity", "method": {"name": "r²SCAN", "program": "The DFT code and BoltzTraP2 26.3.1", "known_error": "In our tests on 28 metals, its plasma frequencies missed the measured ones by 13% in the median and were mostly too high, most of all in the magnets Fe and FeSn, at 1.7 and 2.6 times the measured."}, "notes": ["BoltzTraP2 interpolated the bands from 1791 irreducible k-points. The sums over the Fermi surface are at 300 K, without spin–orbit coupling. The plasma frequency is Drude's, unscreened. All electrons are taken to have one mean free path λ, which isn't calculated. Correlations that make electrons heavier are left out.", "These are the figures of the magnetic order that is given, and can change much with that order.", "The remaining notes are on the crystal's structure and ground state.", "r²SCAN puts the magnetic metals Cr, Fe and Co too low in energy beside many of their compounds, so one that has been made can seem unstable, most of all where that element is among its competing phases.", "r²SCAN can give a metal moments that are too large, or that the real one lacks, and can choose the wrong order."], "caution": "The crystal's structure or ground state is in some doubt; see the notes after the results.", "structure": {"origin_choice": 2, "cell": {"a": 5.12, "b": 6.932, "c": 15.343}, "sites": [["Co", "8a", 0.125, 0.125, 0.125], ["Co", "16g", 0.125, 0.125, 0.4572], ["Ni", "16g", 0.125, 0.125, 0.2881], ["Rh", "8b", 0.125, 0.125, 0.625]], "relaxed_in": "r²SCAN", "starting_structure": "a calculated one from the Alexandria database"}, "values": {"plasma_frequency_eV": 5.47, "rms_fermi_velocity_1e5_m_per_s": 4.06, "resistivity_times_mean_free_path_1e-16_ohm_m2": 9.16, "lowest_plasma_frequency_eV": 5.32, "highest_plasma_frequency_eV": 5.56, "resistivity_times_mean_free_path_along_best_axis_1e-16_ohm_m2": 8.56, "resistivity_times_mean_free_path_along_worst_axis_1e-16_ohm_m2": 9.6, "spin_polarisation_of_current_percent": 60}, "ground_state": {"method": "r²SCAN", "program": "dft", "energy_above_hull_meV_per_atom": 30, "magnetic_order": "ferromagnetic"}, "notes_on_the_results": {"notes": ["The plasma frequency is 5.56 eV along c, 5.51 along b and 5.32 along a, with a root mean square of 5.47.", "The resistivity times λ is 8.56 × 10⁻¹⁶ Ω m² along b, 9.40 along c and 9.60 along a, with a harmonic mean of 9.16.", "The mean plasma frequency is 4.88 eV for the majority spin and 2.45 eV for the minority spin, which add in squares. In these sums the two spins have 0.14 and 0.64 states per eV and atom, with root-mean-square velocities of 8.51 and 2.02 × 10⁵ m/s. With one relaxation time, the current's spin polarisation is 60%, in favour of the majority spin.", "The remaining notes are on the crystal's structure and ground state.", "The ground state leaves out spin–orbit coupling, which is strong on Rh, and can change or remove the moments, and with them the order and any gap."]}, "run_times": {"this_property": ["r²SCAN single point with band energies, 16 runs (12 atoms, 720 k-points, spin-polarised): from 26 s (bands at 298 k-points) to 82 s (bands at 160 k-points) on 16 vCPUs, summing to 17 min.", "BoltzTraP2, band interpolation and Boltzmann transport, 4 runs (12 atoms): from 27 s (20 bands, 104 irreducible k-points) to 55 s (21 bands, 1,791 irreducible k-points) on 4 vCPUs (AMD EPYC), summing to 2.3 min.", "Together these used 4.6 vCPU-hours."]}}